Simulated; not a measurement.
{"formula": "Co2MnAl", "space_group": "Fm-3m", "property": "dilute substitutional solute", "of": {"solute": "Cu"}, "method": {"name": "r²SCAN supercell, relaxed in a fixed cell and corrected for its strain", "program": "dft", "known_error": "In pure non-magnetic metals, plain r²SCAN missed 22 measured heats of solution by 0.13 eV on average and up to 0.5, 32 changes of volume by 0.6 Å³ and up to 3.8, with transition metals' the worst, and 18 bindings with a vacancy by 0.07 eV and up to 0.2, and all three heats at saturation were 0.3 to 0.7 eV too high; no compound was checked; no magnet was checked in this functional."}, "notes": ["One atom of Cu took the place of one of Co or Mn or Al in a ferromagnetic supercell of 64 atoms that repeats every 9.8 Å, and the atoms were relaxed in the fixed cell. Each of three unlike sites was calculated.", "The remaining notes are on the crystal's structure and ground state.", "r²SCAN puts the magnetic metals Cr, Fe and Co too low in energy beside many of their compounds, so one that has been made can seem unstable, most of all where that element is among its competing phases.", "r²SCAN can give a metal moments that are too large, or that the real one lacks, and can choose the wrong order."], "values": {"replaces": "Co", "heat_of_solution_from_its_element_eV": -0.17, "chemical_potential_of_the_replaced_atom_for_that_heat_from_its_element_eV": -0.07, "heat_of_solution_at_saturation_eV": -0.17, "change_of_volume_Å3_per_solute_atom": 3.9, "solute_moment_μB": 0.1}, "structure": {"cell": {"a": 5.661}, "sites": [["Co", "8c", 0.25, 0.25, 0.25], ["Mn", "4a", 0, 0, 0], ["Al", "4b", 0.5, 0.5, 0.5]], "relaxed_in": "r²SCAN", "starting_structure": "a calculated one from the Materials Project"}, "ground_state": {"method": "r²SCAN", "program": "dft", "energy_above_hull_meV_per_atom": 8, "magnetic_order": "ferromagnetic"}, "notes_on_the_results": {"notes": ["Its heat of solution on Co is −0.17 eV, counted from fcc Cu (space group Fm-3m), so dissolving it gives off heat. That is for the growth of the host that favours the solute most, with a chemical potential, counted from the element at 0 K, of −0.07 eV for Co, in equilibrium with solid MnCo₂ from our own calculations and solid Mn₂Co from our own calculations. The heat would be 0.72 eV on Mn and 1.12 eV on Al, in the growth that favours each. None of the compounds of Cu that were calculated would form first in that growth, so the heat at saturation is the same. With little or no cost even then, it may dissolve far beyond the dilute limit, or form a compound that isn't listed.", "With the Cu on Co, relaxing moves the nearest atoms: 4 Mn by 0.05 Å outwards; 4 Al by 0.04 Å outwards; 6 Co by 0.01 Å inwards. The Cu stays on the site, and as nearest neighbours has 4 Al at 2.49 Å, 4 Mn at 2.51 Å and 6 Co at 2.82 Å. By the cell's stress and the host's bulk modulus, each atom of Cu would swell the crystal by 3.9 Å³, or 35% of a mean atom's volume. The Cu has a moment of 0.10 μB, along the host's. It changes the crystal's net moment by +1.16 μB.", "On Mn the Cu would change the volume by +1.6 Å³, has a moment of 0.18 μB along the host's, and has 8 Co at 2.42 Å and 6 Al at 2.86 Å. On Al it would change the volume by +1.0 Å³, has a moment of 0.21 μB along the host's, and has 8 Co at 2.42 Å and 6 Mn at 2.85 Å.", "No site between the atoms was calculated. Each cell was relaxed again after the Cu had been pushed 0.3 Å off its place, so that no symmetry could hold it. That gained no more than 0.02 eV. A lower form may still have been missed. Zero-point motion and the entropy of vibrations are left out."]}, "run_times": {"this_property": ["Choice of a supercell: 2 s on 16 vCPUs (AMD EPYC).", "r²SCAN single point (4 atoms, 3,456 k-points, spin-polarised): 10 s on 4 vCPUs (AMD EPYC).", "r²SCAN single point, 2 runs (4 atoms, 3,456 k-points, spin-polarised): 10 to 13 s each on 4 vCPUs (AMD EPYC).", "r²SCAN single point, 9 runs (64 atoms, spin-polarised): from 22 s (3×3×3 k-mesh) to 3.1 min (6×6×6 k-mesh) on 16 vCPUs (AMD EPYC), summing to 9.9 min.", "r²SCAN relaxation in a fixed cell, 9 runs (64 atoms, 3×3×3 k-mesh, spin-polarised): from 20 s (3 steps) to 4.8 min (5 steps) on 16 vCPUs (AMD EPYC), summing to 16 min.", "Together these used 7.0 vCPU-hours.", "Its runs, timed or not, include those on the perfect crystal, but not any shared ones behind its elements' energies and its competing phases."]}}